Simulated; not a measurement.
{"formula": "MoCoB", "space_group": "Pnma", "property": "surface energy and work function", "of": {"face": "(0 0 1)", "termination": "Co, with B at 0.44 Å beneath it as cut"}, "method": {"name": "r²SCAN on a slab", "program": "dft", "known_error": "In our r²SCAN tests, work functions were 0.2 eV too low on average and up to 0.7 (37 faces of 16 crystals), and five elements' mean surface energies within 21% of measurement; compounds' are untested."}, "notes": ["The slab has no spin, so any moment that Co would take up at the face is left out.", "The surface stress is rough: in our test on one face of a metal, it went from 0.8 to 1.9 N/m with the mesh and the thickness.", "The slab is bare and stoichiometric. A learned potential (PET-OMat) chose its cut and starting positions, from which r²SCAN relaxed it. A reconstruction may have been missed, and no other thickness was tried.", "The remaining notes are on the crystal's structure and ground state.", "r²SCAN puts the magnetic metals Cr, Fe and Co too low in energy beside many of their compounds, so one that has been made can seem unstable, most of all where that element is among its competing phases."], "structure": {"cell": {"a": 5.708, "b": 3.223, "c": 6.565}, "sites": [["Mo", "4c", 0.027, 0.25, 0.174], ["Co", "4c", 0.143, 0.25, 0.5577], ["B", "4c", 0.2732, 0.25, 0.8755]], "relaxed_in": "r²SCAN", "starting_structure": "a measured one from the Crystallography Open Database", "slab": {"atoms": 24, "thickness_A": 13.1, "surface_cell": {"a": 3.22, "b": 5.71, "gamma": 90.0}}}, "values": {"surface_energy_J_per_m2": 3.69, "work_function_eV": 4.63, "tensile_surface_stress_averaged_over_directions_N_per_m": 3.0, "outer_atoms_move_out_from_slab_middle_A": {"Co": -0.17}}, "ground_state": {"method": "r²SCAN", "program": "dft", "energy_above_hull_meV_per_atom": 5, "magnetic_order": "none"}, "notes_on_the_results": {"notes": ["The cut breaks 21.7 Co–B (2.06 Å), 21.7 Mo–Co (2.60 to 2.67 Å), 10.9 Co–Co (2.42 Å), 10.9 Mo–B (2.41 Å) and 10.9 Mo–Mo (2.81 Å) bonds per nm², for the two new faces together."]}, "run_times": {"this_property": ["The learned potential PET-OMat, first guess at the structure, which DFT may not use (12 atoms): 12 s on 4 vCPUs (AMD EPYC).", "The learned potential PET-OMat, screening and relaxations of candidate slabs, 3 runs (at most 112 atoms): from 47 s (1 face) to 2.2 min (13 faces) on 16 vCPUs, summing to 3.9 min.", "r²SCAN relaxation in a fixed cell (60 atoms, 30 k-points, cell with vacuum, 6 steps): 5 s on one H100 GPU.", "r²SCAN relaxation in a fixed cell (24 atoms, 84 k-points, cell with vacuum, 5 steps): 20 s on 16 vCPUs (AMD EPYC).", "r²SCAN single point (60 atoms, 63 k-points, cell with vacuum): 4 s on one H100 GPU.", "r²SCAN single point, 2 runs (12 atoms): 35 s (1,700 k-points) and 4.6 min (1,953 k-points) on 4 vCPUs.", "r²SCAN single point (24 atoms, 170 k-points, cell with vacuum): 29 s on 16 vCPUs (AMD EPYC).", "r²SCAN relaxation in a fixed cell, 2 runs (cell with vacuum, 6 steps): 39 s (24 atoms, 72 k-points) and 90 s (48 atoms, 36 k-points) on 16 vCPUs (AMD EPYC).", "r²SCAN single point, 4 runs: from 16 s (12 atoms, 1,836 k-points) to 90 s (48 atoms, 85 k-points, cell with vacuum) on 16 vCPUs (AMD EPYC), summing to 2.9 min.", "Together these used 3.0 vCPU-hours and 8 s of an H100.", "These runs were for 4 cuts of its faces together."]}}